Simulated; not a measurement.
{"formula": "MgTiO3", "space_group": "R-3", "property": "the optical frequencies, with the atoms that move in each", "method": {"name": "lattice dynamics at Γ, starting from the crystal as relaxed in HSE06", "program": "our DFT code", "run_in": "HSE06", "as_run": ["Our DFT code calculated the vibrations at Γ by perturbation theory in HSE06, for the relaxed crystal. The force constants come from a coarser k-mesh than usual, and are corrected by the change that r²SCAN shows between the two."], "in_general": "The harmonic frequencies at the zone centre of the primitive cell are calculated in the ground state's own method and magnetic order, for a metal or an insulator. They leave out the longitudinal shift, anharmonicity and the rest of the zone, so they can't show that a crystal is stable. Against 15 or more crystals' measurements, r²SCAN's and HSE06's highest frequency was typically 2 or 3% off, more if soft. Our DFT code gives the force constants, or VASP the forces on displaced atoms, from which our own scripts take them. The scripts impose the crystal's symmetry and the acoustic sum rule, and find the modes."}, "notes": ["Our DFT code calculated the vibrations at Γ by perturbation theory in HSE06, for the relaxed crystal. The force constants come from a coarser k-mesh than usual, and are corrected by the change that r²SCAN shows between the two."], "structure": {"cell": {"a": 5.043, "c": 13.871}, "sites": [["Mg", "6c", 0, 0, 0.1449], ["Ti", "6c", 0, 0, 0.3554], ["O", "18f", 0.0172, 0.3726, 0.9205]], "relaxed_in": "HSE06", "starting_structure": "a measured one from the Crystallography Open Database"}, "values": {"lowest_optical_vibration_at_Γ_in_cm⁻¹": 225, "highest_vibration_at_Γ_without_the_longitudinal_shift_in_cm⁻¹": 727}, "notes_on_the_results": {"notes": ["Optical vibrations at Γ in cm⁻¹, each with the element that has the largest share of its kinetic energy: 225 (74% Ti), 271 (×2, 39% O), 285 (×2, 84% O), 305 (53% O), 306 (74% Mg), 322 (×2, 52% Mg), 327 (×2, 39% Ti), 354 (×2, 45% Mg), 400 (98% O), 411 (58% O), 448 (×2, 93% O), 491 (×2, 63% O), 498 (99% O), 515 (57% O), 549 (×2, 87% O), 647 (×2, 85% O), 727 (99% O), 727 (93% O). In a polar crystal these are the transverse frequencies.", "Each element's frequency in cm⁻¹, if one of its atoms moved in every primitive cell, all in step, with the other atoms held, as a root mean square over sites and directions: Mg 317, Ti 359 and O 475. The root mean square of all the frequencies at Γ, with the three acoustic ones as zero, is 426 cm⁻¹."]}, "run_times": {"this_calculation": ["Our DFT code, HSE06 DFPT Γ-point phonons with their ground state (10 atoms, 4×4×4 k-mesh): 3.4 min on 16 vCPUs (Intel Xeon).", "Our DFT code, r²SCAN DFPT Γ-point phonons with their ground state, 2 runs (10 atoms): 35 s (4×4×4 k-mesh) and 2.1 min (98 k-points) on 16 vCPUs (Intel Xeon).", "Together these used 97 vCPU-minutes."]}}